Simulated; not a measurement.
{"formula": "BiCuOSe", "space_group": "P4/nmm", "property": "sound speeds, the Debye temperature, and rough estimates of the thermal conductivity", "method": {"name": "Christoffel's equation for sound, starting from the crystal as relaxed in optB88-vdW", "program": "VASP 6.6.1", "run_in": "optB88-vdW", "by_quantity": ["Debye temperature, longitudinal speed of sound, transverse speed of sound: optB88-vdW, from the elastic constants"], "in_general": "The elastic constants, from strained cells in the ground state's own method, give the speeds and the Debye temperature. Cahill's model gives the conductivity of a glass, and Slack's formula a rough one for the crystal, with no scattering calculated and the anharmonicity guessed from Poisson's ratio. In our test on 51 measured crystals, with r²SCAN's elastic constants, Slack's was typically off by a factor of 2.6, either way. The ground state's own program gives the stresses. Our own scripts fit the elastic constants to them, and apply the published formulas."}, "values": {"longitudinal_sound_speed_of_a_polycrystal_in_km/s": 3.74, "shear_sound_speed_of_a_polycrystal_in_km/s": 1.89, "Debye_mean_of_the_sound_speeds_in_km/s": 2.1, "highest_sound_speed_in_any_direction_in_km/s": 4.04, "lowest_sound_speed_in_any_direction_in_km/s": 1.72, "acoustic_impedance_of_a_polycrystal_in_MRayl": 32.1, "Debye_temperature_from_the_elastic_constants_in_K": 240, "least_lattice_thermal_conductivity_at_300_K_by_Cahill's_model_in_W/(m_K)": 0.58, "lattice_thermal_conductivity_at_300_K_by_Slack's_formula_in_W/(m_K)": 2.2}, "structure": {"origin_choice": 2, "cell": {"a": 3.951, "c": 9.096}, "sites": [["Bi", "2c", 0.25, 0.25, 0.3605], ["Cu", "2a", 0.75, 0.25, 0], ["O", "2b", 0.75, 0.25, 0.5], ["Se", "2c", 0.25, 0.25, 0.8249]], "relaxed_in": "optB88-vdW", "starting_structure": "a calculated one from the Materials Project"}, "notes_on_the_results": {"notes": ["Sound, from the elastic constants by VASP's optB88-vdW: in a polycrystal 3.74 km/s lengthwise and 1.89 in shear, from a bulk modulus of 79.2 GPa, a shear modulus of 30.6 GPa and a density of 8.59 g/cm³. Its acoustic impedance is 32.1 MRayl.", "The three waves' speeds in km/s are 4.04, 2.15 and 1.72 along a; 3.33, 1.72 and 1.72 along c. Over all directions they range from 1.72 to 4.04.", "Debye temperature: 240 K, from a mean speed of 2.10 km/s, which is over the single crystal's directions and weights the slowest waves most.", "Cahill's model gives 0.58 W/(m K) at 300 K for the conductivity that its lattice would have as a glass, which is roughly the least that it could have.", "Slack's formula gives 2.2 W/(m K) at 300 K, for 8 atoms in the primitive cell and a Grüneisen parameter of 1.97, which is only guessed from Poisson's ratio, 0.33. No scattering of phonons was calculated."]}, "run_times": {"this_calculation": ["The learned potential PET-OMat, finite-difference Hessian to precondition DFT's relaxation, 5 runs (8 atoms): 8 to 10 s each on 4 vCPUs (Intel Xeon), summing to 46 s.", "VASP, optB88-vdW relaxation in a fixed cell for the elastic constants, 5 runs (8 atoms, 2,312 k-points): from 8.9 min (2 steps) to 48 min (3 steps) on 16 vCPUs, summing to 1.9 h.", "VASP, optB88-vdW single point for the elastic constants (8 atoms, 2,312 k-points): 3.8 min on 16 vCPUs (AMD EPYC).", "Together these used 32 vCPU-hours."]}}